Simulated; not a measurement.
{"formula": "RbSb2O4(PO4)", "space_group": "C2/c", "property": "band gap", "method": {"name": "HSE06, without phonons or spin–orbit coupling, but for the values that name the coupling", "program": "dft", "known_error": "In our tests on crystals other than halides to which it gave 4 to 6 eV, HSE06 missed 14 measured band gaps by 0.4 eV on average, nearly always too narrow, and 28 edges of absorption by as much, either way."}, "notes": ["The change that spin–orbit coupling makes to the gap is from HSE06 made self-consistent with it.", "Coordinates of k are in the reciprocal axes of the conventional cell."], "structure": {"cell": {"a": 12.537, "b": 7.14, "c": 15.101, "beta": 96.63}, "sites": [["Rb", "8f", 0.0314, 0.1187, 0.3895], ["Sb", "8f", 0.1772, 0.3697, 0.9368], ["Sb", "8f", 0.249, 0.3704, 0.2538], ["P", "8f", 0.0997, 0.3903, 0.6069], ["O", "8f", 0.0164, 0.3722, 0.9349], ["O", "8f", 0.1127, 0.447, 0.1742], ["O", "8f", 0.1274, 0.2022, 0.6537], ["O", "8f", 0.1636, 0.1849, 0.841], ["O", "8f", 0.1683, 0.1653, 0.026], ["O", "8f", 0.1705, 0.4209, 0.3557], ["O", "8f", 0.1712, 0.4224, 0.5322], ["O", "8f", 0.1862, 0.1197, 0.248]], "relaxed_in": "r²SCAN", "starting_structure": "a calculated one from the Materials Cloud three-dimensional crystals database, as copied in the data set Massive Atomic Diversity"}, "values": {"band_gap_eV": 4.32, "gap_type": "indirect", "valence_top_at": "zone-boundary point k = (0.5, 0.5, 0)", "conduction_bottom_at": "Γ", "least_direct_gap_eV": 4.4, "least_direct_gap_at": "Γ", "band_gap_with_spin_orbit_eV": 4.33, "least_direct_gap_with_spin_orbit_eV": 4.41}, "ground_state": {"method": "r²SCAN", "program": "dft", "energy_above_hull_meV_per_atom": 0, "band_gap_eV": 3.21, "band_gap_with_spin_orbit_eV": 3.21, "magnetic_order": "none"}, "run_times": {"this_property": ["HSE06 single point with band energies, 2 runs (48 atoms, 9 k-points): 31 s (bands at 1 k-point) and 44 s (bands at 5 k-points) on 16 vCPUs (AMD EPYC).", "HSE06+SOC single point with band energies (48 atoms, 9 k-points, bands at 1 k-point): 2.6 min on 32 vCPUs (AMD EPYC).", "Together these used 1.7 vCPU-hours."]}}